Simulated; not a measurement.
{"material": "monolayer h-BN on TaN(110)", "family": "monolayer boron nitride on conductors", "design": {"channel": "h-BN", "contact": "TaN", "face": "(110)"}, "system": "monolayer h-BN on TaN(110)", "channel": "h-BN", "contact": "TaN", "contact_structure": "rock salt", "contact_face": "(110)", "method": "One unstrained sheet on a slab of the contact, relaxed in r²SCAN+rVV10 by our DFT code, with 0.1 eV of Gaussian smearing, from a structure that the learned potential PET-MAD had chosen and relaxed. The free sheet's HSE06 band edges, with spin–orbit shifts from r²SCAN in VASP, are placed by the electrostatic potential at the sheet's innermost atoms. The values are the cells' weighted mean.", "check_against_measurements": {"summary": "Against published spectra on nine clean conductors (graphite, and faces of Cu, Ni, Pt, Ir, Rh and Ru, such as those of Fernandez et al.), the hole barriers were all too low, by 0.49 eV on average. The change from one contact to another was 0.40 eV off (root mean square), against 0.93 for predicting no change, or 0.39 against 0.52 without Ni. Rh counts at the upper of its two bands, and Ru at an upper band that was read by eye from a figure of Brugger et al. (2008). With the value that they state, the change is 1.14 eV off, against 1.44. A tenth measured contact gave no result. The other properties, the metallic compounds and the layered conductors but graphite weren't compared. These figures are from single relaxations, with no second start close to the contact.", "properties": {"hole barrier": {"bar": "missed, with an error in a change of 1.14 eV if Ru counts at its source's own value, against a bar of 0.40 and 1.44 for predicting no change, though the least resolved change rests on the 0.40 eV that its upper band gives", "least_change_taken_as_resolved": "0.4 eV"}}}, "known_limit": "A grown sheet's large moiré, with its tightly and loosely bound regions, isn't represented. Free h-BN's calculated conduction edge lies at Γ and near the vacuum level, so it is probably a diffuse state outside the sheet, which a contact would move. It was shifted rigidly all the same. The barrier to the sheet's own band at K is about 0.5 eV higher.", "limits": "This is an ideal, clean and static contact to an undoped sheet, unlike a metal that is evaporated straight onto one. The free sheet's edges are moved rigidly, which leaves out the contact's screening of the gap and the mixing of their states. Barriers read from transistors can be far lower. Only pure Fe, Co and Ni have spin, and no charge density wave is looked for, though a contact's free top layer can relax into one. The sheet can shift one thin slab's work function by up to about 0.3 eV.", "caution": "Some of these results are doubtful; see the notes after them.", "definitions": "The electron barrier is the sheet's conduction edge less the Fermi level, and the hole barrier the Fermi level less its valence edge. The spacing is between the two facing planes of atoms. The work of separation parts the two without letting either relax.", "free_sheet": {"structure": "honeycomb", "lattice_A": [2.499, 2.499], "ionisation_energy_eV": 6.576, "electron_affinity_eV": 0.955}, "values": {"electron_barrier_eV": 2.013, "hole_barrier_eV": 3.608, "work_function_of_slab_underside_eV": 4.199, "vacuum_level_change_on_adding_sheet_eV": -0.863, "rigid_work_of_separation_J_per_m2": 1.411, "spacing_between_outer_planes_A": 2.677}, "cells": [{"contact_thickness": "6 planes", "contact_strains": [0.0072, -0.0132], "area_A2": 54.1, "weight": 0.5, "values": {"electron_barrier_eV": 1.932, "hole_barrier_eV": 3.689, "work_function_of_slab_underside_eV": 4.238, "vacuum_level_change_on_adding_sheet_eV": -0.97, "rigid_work_of_separation_J_per_m2": 1.33, "spacing_between_outer_planes_A": 2.623}, "largest_force_eV_per_A": 0.016, "structure_from_learned_potential": {"cell_A": [[0.0, 4.329, 0.0], [-12.497, 0.0, 0.0], [0.0, 0.0, 25.033]], "symbols": ["B", "N", "B", "N", "B", "N", "B", "N", "B", "N", "B", "N", "B", "N", "B", "N", "B", "N", "B", "N", "Ta", "Ta", "Ta", "Ta", "N", "N", "N", "N", "Ta", "Ta", "Ta", "Ta", "N", "N", "N", "N", "Ta", "Ta", "Ta", "Ta", "N", "N", "N", "N", "Ta", "Ta", "Ta", "Ta", "N", "N", "N", "N", "Ta", "Ta", "Ta", "Ta", "N", "N", "N", "N", "Ta", "Ta", "Ta", "Ta", "N", "N", "N", "N"], "positions_A": [[-19.344, 2.646, 17.328], [-19.276, 4.109, 17.099], [-20.577, 4.845, 16.933], [-20.604, 6.279, 17.264], [-16.881, 2.66, 17.904], [-16.875, 4.108, 17.874], [-18.087, 4.841, 17.562], [-18.125, 6.274, 17.71], [-14.373, 2.66, 17.897], [-14.379, 4.108, 17.862], [-15.626, 4.836, 17.989], [-15.626, 6.278, 18.033], [-11.91, 2.646, 17.326], [-11.975, 4.109, 17.098], [-13.167, 4.842, 17.555], [-13.128, 6.275, 17.706], [-9.378, 2.645, 17.118], [-9.377, 4.106, 16.949], [-10.675, 4.845, 16.936], [-10.648, 6.279, 17.264], [0.132, -0.033, 14.794], [-3.126, -0.006, 14.589], [-6.386, -0.03, 14.795], [-9.375, -0.03, 14.708], [-9.375, 2.14, 14.736], [0.033, 2.128, 14.877], [-3.127, 2.155, 14.868], [-6.288, 2.13, 14.878], [-10.958, 2.178, 13.417], [-1.529, 2.171, 13.517], [-4.726, 2.175, 13.519], [-7.792, 2.18, 13.416], [-7.8, 4.348, 13.151], [-10.946, 4.347, 13.151], [-1.494, 4.335, 13.209], [-4.756, 4.34, 13.213], [-9.373, 4.329, 11.568], [0.0, 4.329, 11.568], [-3.124, 4.329, 11.568], [-6.249, 4.329, 11.568], [-6.249, 2.165, 11.832], [-9.373, 2.165, 11.832], [0.0, 2.165, 11.832], [-3.124, 2.165, 11.832], [-7.811, 2.165, 10.273], [-10.935, 2.165, 10.273], [-1.562, 2.165, 10.273], [-4.686, 2.165, 10.273], [-4.686, 4.329, 10.009], [-7.811, 4.329, 10.009], [-10.935, 4.329, 10.009], [-1.562, 4.329, 10.009], [-6.249, 4.329, 8.404], [-9.373, 4.329, 8.404], [0.0, 4.329, 8.404], [-3.124, 4.329, 8.404], [-3.124, 2.165, 8.672], [-6.249, 2.165, 8.672], [-9.373, 2.165, 8.672], [0.0, 2.165, 8.672], [-4.686, 2.165, 7.176], [-7.811, 2.165, 7.176], [-10.935, 2.165, 7.176], [-1.562, 2.165, 7.176], [-1.562, 4.329, 7.0], [-4.686, 4.329, 7.0], [-7.811, 4.329, 7.0], [-10.935, 4.329, 7.0]]}, "structure_after_dft": {"cell_A": [[0.0, 4.329, 0.0], [-12.497, 0.0, 0.0], [0.0, 0.0, 25.033]], "symbols": ["B", "N", "B", "N", "B", "N", "B", "N", "B", "N", "B", "N", "B", "N", "B", "N", "B", "N", "B", "N", "Ta", "Ta", "Ta", "Ta", "N", "N", "N", "N", "Ta", "Ta", "Ta", "Ta", "N", "N", "N", "N", "Ta", "Ta", "Ta", "Ta", "N", "N", "N", "N", "Ta", "Ta", "Ta", "Ta", "N", "N", "N", "N", "Ta", "Ta", "Ta", "Ta", "N", "N", "N", "N", "Ta", "Ta", "Ta", "Ta", "N", "N", "N", "N"], "positions_A": [[-19.344, 2.565, 17.292], [-19.296, 4.032, 17.126], [-20.581, 4.768, 16.967], [-20.602, 6.202, 17.232], [-16.873, 2.576, 17.795], [-16.866, 4.027, 17.749], [-18.094, 4.764, 17.527], [-18.119, 6.196, 17.652], [-14.376, 2.576, 17.791], [-14.383, 4.027, 17.744], [-15.625, 4.76, 17.858], [-15.624, 6.194, 17.957], [-11.905, 2.565, 17.288], [-11.953, 4.032, 17.123], [-13.156, 4.765, 17.522], [-13.13, 6.196, 17.648], [-9.376, 2.56, 17.07], [-9.375, 4.03, 16.964], [-10.667, 4.768, 16.963], [-10.647, 6.202, 17.23], [0.093, -0.119, 14.763], [-3.124, -0.119, 14.688], [-6.342, -0.12, 14.764], [-9.373, -0.117, 14.705], [-9.373, 2.024, 14.78], [0.035, 2.012, 14.883], [-3.124, 2.041, 14.952], [-6.284, 2.013, 14.885], [-10.946, 2.2, 13.486], [-1.554, 2.216, 13.577], [-4.695, 2.216, 13.578], [-7.799, 2.2, 13.487], [-7.789, 4.406, 13.189], [-10.956, 4.406, 13.189], [-1.55, 4.41, 13.226], [-4.698, 4.41, 13.226], [-9.373, 4.329, 11.591], [0.0, 4.329, 11.591], [-3.124, 4.329, 11.591], [-6.249, 4.329, 11.591], [-6.249, 2.165, 11.842], [-9.373, 2.165, 11.842], [0.0, 2.165, 11.842], [-3.124, 2.165, 11.842], [-7.811, 2.165, 10.284], [-10.935, 2.165, 10.284], [-1.562, 2.165, 10.284], [-4.686, 2.165, 10.284], [-4.686, 4.329, 10.038], [-7.811, 4.329, 10.038], [-10.935, 4.329, 10.038], [-1.562, 4.329, 10.038], [-6.249, 4.329, 8.385], [-9.373, 4.329, 8.385], [0.0, 4.329, 8.385], [-3.124, 4.329, 8.385], [-3.124, 2.165, 8.693], [-6.249, 2.165, 8.693], [-9.373, 2.165, 8.693], [0.0, 2.165, 8.693], [-4.686, 2.165, 7.243], [-7.811, 2.165, 7.243], [-10.935, 2.165, 7.243], [-1.562, 2.165, 7.243], [-1.562, 4.329, 6.982], [-4.686, 4.329, 6.982], [-7.811, 4.329, 6.982], [-10.935, 4.329, 6.982]]}}, {"contact_thickness": "7 planes", "contact_strains": [0.0072, -0.0132], "area_A2": 54.1, "weight": 0.5, "values": {"electron_barrier_eV": 2.094, "hole_barrier_eV": 3.526, "work_function_of_slab_underside_eV": 4.16, "vacuum_level_change_on_adding_sheet_eV": -0.755, "rigid_work_of_separation_J_per_m2": 1.492, "spacing_between_outer_planes_A": 2.732}, "largest_force_eV_per_A": 0.03, "structure_from_learned_potential": {"cell_A": [[0.0, 4.329, 0.0], [-12.497, 0.0, 0.0], [0.0, 0.0, 26.549]], "symbols": ["B", "N", "B", "N", "B", "N", "B", "N", "B", "N", "B", "N", "B", "N", "B", "N", "B", "N", "B", "N", "Ta", "Ta", "Ta", "Ta", "N", "N", "N", "N", "Ta", "Ta", "Ta", "Ta", "N", "N", "N", "N", "Ta", "Ta", "Ta", "Ta", "N", "N", "N", "N", "Ta", "Ta", "Ta", "Ta", "N", "N", "N", "N", "Ta", "Ta", "Ta", "Ta", "N", "N", "N", "N", "Ta", "Ta", "Ta", "Ta", "N", "N", "N", "N", "Ta", "Ta", "Ta", "Ta", "N", "N", "N", "N"], "positions_A": [[-12.501, 2.743, 18.704], [-12.5, 4.199, 18.54], [-13.796, 4.939, 18.496], [-13.77, 6.375, 18.832], [-9.977, 2.74, 18.904], [-9.908, 4.201, 18.686], [-11.206, 4.939, 18.495], [-11.232, 6.375, 18.833], [-7.506, 2.751, 19.43], [-7.498, 4.199, 19.393], [-8.716, 4.932, 19.119], [-8.75, 6.365, 19.257], [-5.0, 2.751, 19.424], [-5.008, 4.199, 19.384], [-6.252, 4.926, 19.504], [-6.252, 6.367, 19.549], [-2.53, 2.74, 18.9], [-2.596, 4.201, 18.682], [-3.79, 4.933, 19.112], [-3.755, 6.366, 19.253], [0.0, 0.079, 16.316], [-2.945, 0.075, 16.406], [-6.25, 0.112, 16.145], [-9.554, 0.078, 16.407], [-9.416, 2.262, 16.395], [-0.002, 2.268, 16.261], [-3.084, 2.26, 16.394], [-6.25, 2.286, 16.362], [-10.922, 2.382, 14.886], [-1.575, 2.382, 14.885], [-4.641, 2.358, 14.969], [-7.86, 2.359, 14.97], [-7.923, 4.547, 14.926], [-10.932, 4.582, 14.827], [-1.567, 4.581, 14.829], [-4.576, 4.546, 14.925], [-9.373, 4.329, 13.388], [0.0, 4.329, 13.388], [-3.124, 4.329, 13.388], [-6.249, 4.329, 13.388], [-6.249, 2.165, 13.198], [-9.373, 2.165, 13.198], [0.0, 2.165, 13.198], [-3.124, 2.165, 13.198], [-7.811, 2.165, 11.555], [-10.935, 2.165, 11.555], [-1.562, 2.165, 11.555], [-4.686, 2.165, 11.555], [-4.686, 4.329, 11.862], [-7.811, 4.329, 11.862], [-10.935, 4.329, 11.862], [-1.562, 4.329, 11.862], [-6.249, 4.329, 10.274], [-9.373, 4.329, 10.274], [0.0, 4.329, 10.274], [-3.124, 4.329, 10.274], [-3.124, 2.165, 9.993], [-6.249, 2.165, 9.993], [-9.373, 2.165, 9.993], [0.0, 2.165, 9.993], [-4.686, 2.165, 8.414], [-7.811, 2.165, 8.414], [-10.935, 2.165, 8.414], [-1.562, 2.165, 8.414], [-1.562, 4.329, 8.68], [-4.686, 4.329, 8.68], [-7.811, 4.329, 8.68], [-10.935, 4.329, 8.68], [-3.124, 4.329, 7.175], [-6.249, 4.329, 7.175], [-9.373, 4.329, 7.175], [0.0, 4.329, 7.175], [0.0, 2.165, 7.0], [-3.124, 2.165, 7.0], [-6.249, 2.165, 7.0], [-9.373, 2.165, 7.0]]}, "structure_after_dft": {"cell_A": [[0.0, 4.329, 0.0], [-12.497, 0.0, 0.0], [0.0, 0.0, 26.549]], "symbols": ["B", "N", "B", "N", "B", "N", "B", "N", "B", "N", "B", "N", "B", "N", "B", "N", "B", "N", "B", "N", "Ta", "Ta", "Ta", "Ta", "N", "N", "N", "N", "Ta", "Ta", "Ta", "Ta", "N", "N", "N", "N", "Ta", "Ta", "Ta", "Ta", "N", "N", "N", "N", "Ta", "Ta", "Ta", "Ta", "N", "N", "N", "N", "Ta", "Ta", "Ta", "Ta", "N", "N", "N", "N", "Ta", "Ta", "Ta", "Ta", "N", "N", "N", "N", "Ta", "Ta", "Ta", "Ta", "N", "N", "N", "N"], "positions_A": [[-12.497, 2.704, 18.699], [-12.497, 4.166, 18.573], [-13.798, 4.905, 18.475], [-13.77, 6.347, 18.802], [-9.972, 2.702, 18.905], [-9.908, 4.165, 18.726], [-11.196, 4.905, 18.475], [-11.224, 6.347, 18.801], [-7.499, 2.711, 19.415], [-7.497, 4.159, 19.427], [-8.712, 4.894, 19.153], [-8.741, 6.328, 19.239], [-4.999, 2.711, 19.416], [-5.0, 4.159, 19.428], [-6.249, 4.886, 19.502], [-6.249, 6.324, 19.543], [-2.525, 2.702, 18.906], [-2.59, 4.165, 18.726], [-3.786, 4.894, 19.155], [-3.756, 6.328, 19.241], [-0.0, 0.045, 16.36], [-2.892, 0.008, 16.406], [-6.248, 0.109, 16.102], [-9.605, 0.008, 16.404], [-9.406, 2.286, 16.307], [0.0, 2.267, 16.208], [-3.091, 2.286, 16.309], [-6.248, 2.316, 16.292], [-10.922, 2.44, 14.82], [-1.576, 2.44, 14.82], [-4.68, 2.396, 14.82], [-7.816, 2.396, 14.82], [-7.974, 4.584, 15.033], [-10.956, 4.641, 14.875], [-1.542, 4.641, 14.875], [-4.523, 4.584, 15.033], [-9.373, 4.329, 13.43], [0.0, 4.329, 13.43], [-3.124, 4.329, 13.43], [-6.249, 4.329, 13.43], [-6.249, 2.165, 13.183], [-9.373, 2.165, 13.183], [0.0, 2.165, 13.183], [-3.124, 2.165, 13.183], [-7.811, 2.165, 11.591], [-10.935, 2.165, 11.591], [-1.562, 2.165, 11.591], [-4.686, 2.165, 11.591], [-4.686, 4.329, 11.848], [-7.811, 4.329, 11.848], [-10.935, 4.329, 11.848], [-1.562, 4.329, 11.848], [-6.249, 4.329, 10.286], [-9.373, 4.329, 10.286], [0.0, 4.329, 10.286], [-3.124, 4.329, 10.286], [-3.124, 2.165, 9.997], [-6.249, 2.165, 9.997], [-9.373, 2.165, 9.997], [0.0, 2.165, 9.997], [-4.686, 2.165, 8.347], [-7.811, 2.165, 8.347], [-10.935, 2.165, 8.347], [-1.562, 2.165, 8.347], [-1.562, 4.329, 8.69], [-4.686, 4.329, 8.69], [-7.811, 4.329, 8.69], [-10.935, 4.329, 8.69], [-3.124, 4.329, 7.228], [-6.249, 4.329, 7.228], [-9.373, 4.329, 7.228], [0.0, 4.329, 7.228], [0.0, 2.165, 6.956], [-3.124, 2.165, 6.956], [-6.249, 2.165, 6.956], [-9.373, 2.165, 6.956]]}}], "notes_on_the_results": {"notes": ["in the first cell, the atoms of the sheet's lowest plane lie from 2.16 to 3.15 Å over the contact's top plane, and the barriers are means over places that differ by up to 0.53 eV", "in the second cell, the atoms of the sheet's lowest plane lie from 2.18 to 3.24 Å over the contact's top plane, and the barriers are means over places that differ by up to 0.67 eV", "the sheet is chemically bound, by over 1 J/m², so mixed states may lie in its gap, and the barriers only say where the free sheet's edges would lie"]}, "run_times": ["starting structure from the learned potential PET-MAD, 2 runs (68 to 76 atoms): 60 to 71 s each on 16 vCPUs (Intel Xeon).", "r²SCAN+rVV10 relaxation in our DFT code, 2 runs (68 to 76 atoms): 403 to 453 s each on 16 vCPUs (AMD EPYC).", "r²SCAN+rVV10 single point in our DFT code, 2 runs (68 to 76 atoms): 38 to 68 s each on 60 vCPUs (AMD EPYC).", "r²SCAN+rVV10 single points on the whole and its two parts in our DFT code, 2 runs (68 to 76 atoms): 120 to 129 s each on 16 vCPUs (AMD EPYC)."]}